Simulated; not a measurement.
{"film": "amorphous Ga–Zn oxide (Ga:Zn = 5:1)", "defect": "one added H", "method": "Plane-wave PAW DFT in VASP 6.6.1, with the potentials In_d, Ga_d_GW, Zn, O and H, at 450 eV, in a periodic amorphous cell of about 72 metal atoms, made self-consistent at the one k-point (¼, ¼, ¼). Each run begins with a rough one in PBEsol, which in a charged cell gives a BRMIX warning, as it starts from neutral atoms. Every run is a single point at a structure that r²SCAN relaxed in our DFT code, in a cell that a learned potential had quenched. A defect's structure is a minimum from a search about one site. It needn't be the lowest there, nor its charge the stable one. The cell has one defect for about 100 O, and a uniform background cancels any charge. Its O are matched to the perfect film's by the least movement, which also names any vacant site, and a distance from the defect is from the nearest of that site and its H. r²SCAN and LAK are meta-GGAs, and HSE06 is a screened hybrid. A quadrupole coupling, as NMR sees it, is C_Q = eQV_zz/h, where V_zz is the largest principal value in size of the electric field gradient at the nucleus, with the atoms at rest and no spin. η is that tensor's asymmetry, from 0 to 1, and near 1 the sign of C_Q means little. Q is 2.85783 for ²H, −25.58 for ¹⁷O, 772 for ¹¹⁵In, 107 for ⁷¹Ga and 122 for ⁶⁷Zn, in mb (Pyykkö, Mol. Phys. 116, 1328, 2018), the last good to 8%. The cores are frozen, so their polarisation is left out. The atoms described are any H, any hydroxyl's O, the nearest metal to any H on metal and, where electrons are trapped, the nearby metal or pair of metals whose spheres gain most s electrons in r²SCAN. Beside an H, those must also match the metals that hold the electrons in our DFT code. If that leaves no O or no metal, the most changed one is added, which is that within 4 Å whose 1s level the defect moves most, up or down. In, Ga and Zn count as bonded to O within 2.65, 2.35 and 2.5 Å, and to H within 2.45, 2.2 and 2.25, and H to O within 1.3.", "film's_making": "The film is modelled by 8 cubic, periodic and stoichiometric cells of 174 atoms, with no surface and no hydrogen of their own. A learned potential cooled each from a melt, at 10 K/ps from 1,900 to 700 K, at no pressure. r²SCAN relaxed the cells to zero pressure, though a cube keeps a shear stress of about 1 GPa, and aged them: it put a vacancy (neutral, and +2) or a proton at each O, or a hydride beside each metal atom, relaxed, undid that and relaxed again, and kept any form that was over 0.04 eV lower with no O–O or metal–metal bond. A wider search can still find lower ones. A sputtered or ALD film isn't made so, and its structure may differ.", "known_errors": "Against PySCF's r²SCAN with all electrons in 11 small molecules, the gradients at In, Ga and Zn were on average 10 to 12% too small with the usual potentials, and 2 to 4% with semicore ones, which free the next s and p shells. With either they were about 4% too small at O, and 3% too large at H. In four cells of amorphous InGaZnO₄, semicore potentials raised In's by 10%, Ga's by 9% and Zn's by 4%. No value here is corrected for that. In five defects' cells with the usual potentials, a cutoff of 600 eV or four k-points moved an element's in r²SCAN by under 1% on average. No larger cell was tried, and no second code has repeated a film.", "lab_check": "Against seven measured couplings of Zn, Ga and O in crystalline oxides and hydroxides, r²SCAN's median miss was 20%, which misses our bar of 15%, LAK's 20% and HSE06's 18%. r²SCAN's were 20 to 26% too small at three Ga, 43% at the one Zn, and up to 17% too large at three O. With semicore potentials, which we tried afterwards, its median miss was 18%. We found none at In or H, or in a film.", "series": "Quadrupole couplings: added H atoms in amorphous Ga–Zn oxide (Ga:Zn = 5:1)", "cell": {"name": "cell 5, site 72", "atoms_with_no_defect": "Ga60 Zn12 O102", "side_Å": 12.83, "film's_density_g/cm³": 5.2}, "charge": "−1", "hydrogen_is": "a hydroxyl", "atoms_within_4_Å_of_the_defect_or_described_below,_by_their_numbers_in_this_cell,_xyz_in_Å": "H 174: 0.00 0.00 0.00; O 77: -0.47 -0.83 -0.13; O 150: 0.99 1.66 -0.19; Ga 17: -1.95 -0.60 -1.40; Zn 70: 2.36 0.22 -0.86; O 141: 2.16 -1.32 0.20; Ga 26: 0.69 -2.48 0.17; Ga 39: 0.03 2.44 1.19; Ga 25: -1.86 1.80 -1.27; O 72: -1.70 2.54 0.55; O 136: 0.75 1.55 2.60; O 157: 1.80 -0.49 -2.62; O 120: -0.37 -2.91 1.64; O 79: -0.02 -3.04 -1.47; Ga 30: 1.15 2.82 -1.59; O 90: -1.15 -1.12 -3.12; O 127: -1.11 -0.59 3.34; O 160: -2.66 -2.28 -0.75; Ga 2: 0.62 -1.92 -2.99; O 110: -0.55 2.89 -2.22; Zn 61: -2.24 -2.76 1.20; Ga 38: 3.12 -1.41 1.73", "about_this_form": ["Its H is bonded as at charge +1, and metals nearby trap the two further electrons. Except in Ga-rich films with no In, such forms nearly always lie over their site's form at +1 in HSE06, even with the Fermi level at the conduction edge."], "nuclei": [{"nucleus": "²H of atom 174", "is": "a hydroxyl's H", "neighbours_(and_how_many_O_each_metal_has)": "nearest O at 0.966 and 1.94 Å; its O has Ga at 1.96 Å (4 O), Ga at 2.04 Å (5 O)", "C_Q_MHz": {"r²SCAN": 0.285, "LAK": 0.284, "HSE06": 0.287}, "η": {"r²SCAN": 0.07, "LAK": 0.07, "HSE06": 0.07}}, {"nucleus": "¹⁷O of atom 77", "is": "a hydroxyl's O", "neighbours_(and_how_many_O_each_metal_has)": "Ga at 1.96 Å (4 O), Ga at 2.04 Å (5 O); H at 0.966 Å", "from_the_defect_Å": 0.97, "in_the_perfect_film": "Ga at 1.75 Å (4 O), Ga at 1.78 Å (4 O)", "moved_from_there_Å": 1.62, "in_the_perfect_film_in_r²SCAN": {"C_Q_MHz": 5.11, "η": 0.69}, "C_Q_MHz": {"r²SCAN": -6.41, "LAK": -6.61, "HSE06": -6.51}, "η": {"r²SCAN": 0.86, "LAK": 0.74, "HSE06": 0.87}}, {"nucleus": "⁷¹Ga of atom 25", "is": "a metal with a share of the trapped electrons", "neighbours": "O at 1.88, 1.95 and 1.97 Å; nearest metal Ga at 2.41 Å", "from_the_defect_Å": 2.88, "in_the_perfect_film": "O at 1.78, 1.85, 1.90 and 1.90 Å; nearest metal Ga at 2.93 Å", "moved_from_there_Å": 0.33, "s_electrons_gained_in_r²SCAN": 0.14, "in_the_perfect_film_in_r²SCAN": {"C_Q_MHz": -15.5, "η": 0.42}, "C_Q_MHz": {"r²SCAN": -25.9, "LAK": -27.5, "HSE06": -27.2}, "η": {"r²SCAN": 0.52, "LAK": 0.49, "HSE06": 0.51}}], "other_atoms_within_4_Å": {"columns": "the atom (and its neighbours), its distance from the defect in Å, C_Q in MHz in the perfect film in r²SCAN, the same here in r²SCAN, LAK and HSE06, and η here in r²SCAN", "rows": ["O 150 (Ga2Zn) 1.94 5.57 5.02 4.75 5.18 0.51", "Ga 17 (4 O) 2.47 -24.5 -24.9 -26.5 -26.1 0.38", "Zn 70 (4 O) 2.52 -12.7 19.0 19.4 19.6 0.82", "O 141 (Ga2Zn) 2.54 5.19 5.09 4.70 5.31 0.43", "Ga 26 (5 O, was 4 O) 2.58 10.3 11.3 11.7 11.8 0.32", "Ga 39 (4 O) 2.72 -15.5 -17.0 -16.9 -17.6 0.84", "O 72 (Ga3) 3.10 5.83 5.68 5.32 5.84 0.39", "O 136 (Ga2Zn) 3.12 6.07 6.11 5.70 6.30 0.10", "O 157 (Ga2Zn) 3.22 5.51 5.60 5.22 5.80 0.52", "O 120 (Ga2Zn) 3.36 5.39 4.60 4.34 4.71 0.25", "O 79 (Ga3) 3.38 6.33 6.26 5.98 6.35 0.21", "Ga 30 (4 O) 3.43 -7.8 -8.8 -8.8 -9.0 0.87", "O 90 (Ga3) 3.51 5.57 5.10 4.77 5.32 0.10", "O 127 (Ga3) 3.57 6.28 6.10 5.66 6.32 0.37", "O 160 (Ga3Zn, was Ga2Zn) 3.58 3.60 2.74 2.67 2.81 0.71", "Ga 2 (5 O) 3.61 -14.2 17.7 17.8 18.2 0.70", "O 110 (Ga3) 3.69 6.11 5.57 5.27 5.74 0.39", "Zn 61 (4 O) 3.75 -18.7 -21.9 -22.2 -22.6 0.71", "Ga 38 (4 O) 3.83 15.7 16.2 16.1 16.6 0.07"]}, "run_times": ["r²SCAN ground state, with core levels and field gradients, in VASP, 2 runs (174 to 175 atoms): 496 to 698 s each on 16 vCPUs (AMD EPYC, Intel Xeon).", "LAK ground state, with core levels and field gradients, in VASP (175 atoms): 743 s on 16 vCPUs (AMD EPYC).", "HSE06 ground state, with core levels and field gradients, in VASP (175 atoms): 3,599 s on 16 vCPUs (AMD EPYC)."]}